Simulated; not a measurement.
{"series": "exchange with a surface group, as the crystal changes (reaction: GeH₄(g) + Cl* → H* + GeH₃Cl(g); face: (001)-2×1; cover of the other sites: Cl; strain: that of growth on Si; at a surface Si atom)", "what_changes": "the crystal", "about": "These values are gathered from the members' own records, and the series may have further members that aren't given here. A pair of members is compared in the methods that have both. The methods disagree on it if two put it in opposite orders, each by more than any stated margin, and it's otherwise too close to tell if one is within that margin. Signs are counted likewise. A percentage is null where the mean size is within the margin. Agreement between methods doesn't show that they're right.", "quantities": [{"quantity": "the barrier from the lowest earlier minimum on the surface to the saddle, in eV", "methods_and_checks": ["Plane-wave PAW DFT on slabs in the DFT code, with no zero-point terms. A learned potential proposed the structures, r²SCAN+rVV10 converged them, and any other method is a single point on those. This sort of step hasn't been checked against measurements. Where 17 of our saddles' energies from the gas were set against experiments, mostly for small molecules on silicon and metals, r²SCAN+rVV10 was off by 0.38 eV on average (70% of their mean size), and too low in 16. On the same structures the error was 0.30 eV (55%) in rev-vdW-DF2, 0.28 eV (51%) in RPBE. RPBE has no dispersion term, so can put a state that dispersion binds, as it does a large adsorbed molecule, far too high. The methods' agreement is therefore also counted without it. A value “on a cluster” is a hybrid's on the slab, corrected to the named method on a cluster that is cut from it, and so isn't independent of that hybrid's."], "members": [{"member": "Si", "r²SCAN+rVV10": 1.62, "CCSD(T) on a cluster": 1.76, "HSE06-D3(BJ)": 1.57, "rev-vdW-DF2": 1.5, "RPBE": 2.07, "ωB97M-V": 1.66}, {"member": "Si₀.₅Ge₀.₅", "r²SCAN+rVV10": 1.53, "CCSD(T) on a cluster": 1.68, "HSE06-D3(BJ)": 1.48, "rev-vdW-DF2": 1.4, "RPBE": 1.97, "ωB97M-V": 1.58}, {"member": "Si₀.₇₅Ge₀.₂₅", "r²SCAN+rVV10": 1.58, "CCSD(T) on a cluster": 1.73, "HSE06-D3(BJ)": 1.53, "rev-vdW-DF2": 1.46, "RPBE": 2.04, "ωB97M-V": 1.63}], "agreement": {"margin": 0.03, "all methods but CCSD(T) on a cluster and RPBE": {"on_each_member's_sign": {"agree": 3, "disagree": 0}, "on_each_pair's_order": {"agree": 2, "disagree": 0, "too_close_to_tell": 1}}, "all methods": {"on_each_member's_sign": {"agree": 3, "disagree": 0}, "on_each_pair's_order": {"agree": 2, "disagree": 0, "too_close_to_tell": 1}}, "HSE06-D3(BJ) against r²SCAN+rVV10": {"on_each_member's_sign": {"agree": 3, "disagree": 0}, "on_each_pair's_order": {"agree": 3, "disagree": 0}, "mean_difference": -0.05, "mean_absolute_difference_as_percent_of_the_mean_size": 3.2, "mean_absolute_difference_in_changes_between_members_as_percent_of_their_mean_size": 0.0}, "rev-vdW-DF2 against r²SCAN+rVV10": {"on_each_member's_sign": {"agree": 3, "disagree": 0}, "on_each_pair's_order": {"agree": 3, "disagree": 0}, "mean_difference": -0.123, "mean_absolute_difference_as_percent_of_the_mean_size": 7.8, "mean_absolute_difference_in_changes_between_members_as_percent_of_their_mean_size": 11.1}, "ωB97M-V against r²SCAN+rVV10": {"on_each_member's_sign": {"agree": 3, "disagree": 0}, "on_each_pair's_order": {"agree": 2, "disagree": 0, "too_close_to_tell": 1}, "mean_difference": 0.0467, "mean_absolute_difference_as_percent_of_the_mean_size": 3.0, "mean_absolute_difference_in_changes_between_members_as_percent_of_their_mean_size": 11.1}, "CCSD(T) on a cluster against r²SCAN+rVV10": {"on_each_member's_sign": {"agree": 3, "disagree": 0}, "on_each_pair's_order": {"agree": 2, "disagree": 0, "too_close_to_tell": 1}, "mean_difference": 0.147, "mean_absolute_difference_as_percent_of_the_mean_size": 9.3, "mean_absolute_difference_in_changes_between_members_as_percent_of_their_mean_size": 11.1}, "RPBE against r²SCAN+rVV10": {"on_each_member's_sign": {"agree": 3, "disagree": 0}, "on_each_pair's_order": {"agree": 2, "disagree": 0, "too_close_to_tell": 1}, "mean_difference": 0.45, "mean_absolute_difference_as_percent_of_the_mean_size": 28.5, "mean_absolute_difference_in_changes_between_members_as_percent_of_their_mean_size": 22.2}}}, {"quantity": "the largest rise on the whole way from the reactants to the products, any desorption included, in eV", "methods_and_checks": ["Plane-wave PAW DFT on slabs in the DFT code, with no zero-point terms. A learned potential proposed the structures, r²SCAN+rVV10 converged them, and any other method is a single point on those. This sort of step hasn't been checked against measurements. Where 17 of our saddles' energies from the gas were set against experiments, mostly for small molecules on silicon and metals, r²SCAN+rVV10 was off by 0.38 eV on average (70% of their mean size), and too low in 16. On the same structures the error was 0.30 eV (55%) in rev-vdW-DF2, 0.28 eV (51%) in RPBE. RPBE has no dispersion term, so can put a state that dispersion binds, as it does a large adsorbed molecule, far too high. The methods' agreement is therefore also counted without it. A value “on a cluster” is a hybrid's on the slab, corrected to the named method on a cluster that is cut from it, and so isn't independent of that hybrid's."], "members": [{"member": "Si", "r²SCAN+rVV10": 1.62, "CCSD(T) on a cluster": 1.76, "HSE06-D3(BJ)": 1.57, "rev-vdW-DF2": 1.5, "RPBE": 2.19, "ωB97M-V": 1.66}, {"member": "Si₀.₅Ge₀.₅", "r²SCAN+rVV10": 1.53, "CCSD(T) on a cluster": 1.68, "HSE06-D3(BJ)": 1.48, "rev-vdW-DF2": 1.4, "RPBE": 2.09, "ωB97M-V": 1.58}, {"member": "Si₀.₇₅Ge₀.₂₅", "r²SCAN+rVV10": 1.58, "CCSD(T) on a cluster": 1.73, "HSE06-D3(BJ)": 1.53, "rev-vdW-DF2": 1.46, "RPBE": 2.15, "ωB97M-V": 1.63}], "agreement": {"margin": 0.03, "all methods but CCSD(T) on a cluster and RPBE": {"on_each_member's_sign": {"agree": 3, "disagree": 0}, "on_each_pair's_order": {"agree": 2, "disagree": 0, "too_close_to_tell": 1}}, "all methods": {"on_each_member's_sign": {"agree": 3, "disagree": 0}, "on_each_pair's_order": {"agree": 2, "disagree": 0, "too_close_to_tell": 1}}, "HSE06-D3(BJ) against r²SCAN+rVV10": {"on_each_member's_sign": {"agree": 3, "disagree": 0}, "on_each_pair's_order": {"agree": 3, "disagree": 0}, "mean_difference": -0.05, "mean_absolute_difference_as_percent_of_the_mean_size": 3.2, "mean_absolute_difference_in_changes_between_members_as_percent_of_their_mean_size": 0.0}, "rev-vdW-DF2 against r²SCAN+rVV10": {"on_each_member's_sign": {"agree": 3, "disagree": 0}, "on_each_pair's_order": {"agree": 3, "disagree": 0}, "mean_difference": -0.123, "mean_absolute_difference_as_percent_of_the_mean_size": 7.8, "mean_absolute_difference_in_changes_between_members_as_percent_of_their_mean_size": 11.1}, "ωB97M-V against r²SCAN+rVV10": {"on_each_member's_sign": {"agree": 3, "disagree": 0}, "on_each_pair's_order": {"agree": 2, "disagree": 0, "too_close_to_tell": 1}, "mean_difference": 0.0467, "mean_absolute_difference_as_percent_of_the_mean_size": 3.0, "mean_absolute_difference_in_changes_between_members_as_percent_of_their_mean_size": 11.1}, "CCSD(T) on a cluster against r²SCAN+rVV10": {"on_each_member's_sign": {"agree": 3, "disagree": 0}, "on_each_pair's_order": {"agree": 2, "disagree": 0, "too_close_to_tell": 1}, "mean_difference": 0.147, "mean_absolute_difference_as_percent_of_the_mean_size": 9.3, "mean_absolute_difference_in_changes_between_members_as_percent_of_their_mean_size": 11.1}, "RPBE against r²SCAN+rVV10": {"on_each_member's_sign": {"agree": 3, "disagree": 0}, "on_each_pair's_order": {"agree": 3, "disagree": 0}, "mean_difference": 0.567, "mean_absolute_difference_as_percent_of_the_mean_size": 35.9, "mean_absolute_difference_in_changes_between_members_as_percent_of_their_mean_size": 11.1}}}, {"quantity": "the saddle's energy from the gas, in eV", "methods_and_checks": ["Plane-wave PAW DFT on slabs in the DFT code, with no zero-point terms. A learned potential proposed the structures, r²SCAN+rVV10 converged them, and any other method is a single point on those. This sort of step hasn't been checked against measurements. Where 17 of our saddles' energies from the gas were set against experiments, mostly for small molecules on silicon and metals, r²SCAN+rVV10 was off by 0.38 eV on average (70% of their mean size), and too low in 16. On the same structures the error was 0.30 eV (55%) in rev-vdW-DF2, 0.28 eV (51%) in RPBE. RPBE has no dispersion term, so can put a state that dispersion binds, as it does a large adsorbed molecule, far too high. The methods' agreement is therefore also counted without it. A value “on a cluster” is a hybrid's on the slab, corrected to the named method on a cluster that is cut from it, and so isn't independent of that hybrid's."], "members": [{"member": "Si", "r²SCAN+rVV10": 1.51, "CCSD(T) on a cluster": 1.63, "HSE06-D3(BJ)": 1.41, "rev-vdW-DF2": 1.39, "RPBE": 2.19, "ωB97M-V": 1.52}, {"member": "Si₀.₅Ge₀.₅", "r²SCAN+rVV10": 1.41, "CCSD(T) on a cluster": 1.54, "HSE06-D3(BJ)": 1.31, "rev-vdW-DF2": 1.29, "RPBE": 2.09, "ωB97M-V": 1.44}, {"member": "Si₀.₇₅Ge₀.₂₅", "r²SCAN+rVV10": 1.47, "CCSD(T) on a cluster": 1.59, "HSE06-D3(BJ)": 1.37, "rev-vdW-DF2": 1.35, "RPBE": 2.15, "ωB97M-V": 1.49}], "agreement": {"margin": 0.03, "all methods but CCSD(T) on a cluster and RPBE": {"on_each_member's_sign": {"agree": 3, "disagree": 0}, "on_each_pair's_order": {"agree": 2, "disagree": 0, "too_close_to_tell": 1}}, "all methods": {"on_each_member's_sign": {"agree": 3, "disagree": 0}, "on_each_pair's_order": {"agree": 2, "disagree": 0, "too_close_to_tell": 1}}, "HSE06-D3(BJ) against r²SCAN+rVV10": {"on_each_member's_sign": {"agree": 3, "disagree": 0}, "on_each_pair's_order": {"agree": 3, "disagree": 0}, "mean_difference": -0.1, "mean_absolute_difference_as_percent_of_the_mean_size": 6.8, "mean_absolute_difference_in_changes_between_members_as_percent_of_their_mean_size": 0.0}, "rev-vdW-DF2 against r²SCAN+rVV10": {"on_each_member's_sign": {"agree": 3, "disagree": 0}, "on_each_pair's_order": {"agree": 3, "disagree": 0}, "mean_difference": -0.12, "mean_absolute_difference_as_percent_of_the_mean_size": 8.2, "mean_absolute_difference_in_changes_between_members_as_percent_of_their_mean_size": 0.0}, "ωB97M-V against r²SCAN+rVV10": {"on_each_member's_sign": {"agree": 3, "disagree": 0}, "on_each_pair's_order": {"agree": 2, "disagree": 0, "too_close_to_tell": 1}, "mean_difference": 0.02, "mean_absolute_difference_as_percent_of_the_mean_size": 1.4, "mean_absolute_difference_in_changes_between_members_as_percent_of_their_mean_size": 20.0}, "CCSD(T) on a cluster against r²SCAN+rVV10": {"on_each_member's_sign": {"agree": 3, "disagree": 0}, "on_each_pair's_order": {"agree": 3, "disagree": 0}, "mean_difference": 0.123, "mean_absolute_difference_as_percent_of_the_mean_size": 8.4, "mean_absolute_difference_in_changes_between_members_as_percent_of_their_mean_size": 10.0}, "RPBE against r²SCAN+rVV10": {"on_each_member's_sign": {"agree": 3, "disagree": 0}, "on_each_pair's_order": {"agree": 3, "disagree": 0}, "mean_difference": 0.68, "mean_absolute_difference_as_percent_of_the_mean_size": 46.5, "mean_absolute_difference_in_changes_between_members_as_percent_of_their_mean_size": 0.0}}}, {"quantity": "the adsorption energy, in eV", "methods_and_checks": ["Plane-wave PAW DFT on slabs in the DFT code, with no zero-point terms. A learned potential proposed the structures, r²SCAN+rVV10 converged them, and any other method is a single point on those. This sort of step hasn't been checked against measurements. Where 17 of our saddles' energies from the gas were set against experiments, mostly for small molecules on silicon and metals, r²SCAN+rVV10 was off by 0.38 eV on average (70% of their mean size), and too low in 16. On the same structures the error was 0.30 eV (55%) in rev-vdW-DF2, 0.28 eV (51%) in RPBE. RPBE has no dispersion term, so can put a state that dispersion binds, as it does a large adsorbed molecule, far too high. The methods' agreement is therefore also counted without it. A value “on a cluster” is a hybrid's on the slab, corrected to the named method on a cluster that is cut from it, and so isn't independent of that hybrid's."], "members": [{"member": "Si", "r²SCAN+rVV10": -0.11, "CCSD(T) on a cluster": -0.14, "HSE06-D3(BJ)": -0.17, "rev-vdW-DF2": -0.11, "RPBE": 0.12, "ωB97M-V": -0.14}, {"member": "Si₀.₅Ge₀.₅", "r²SCAN+rVV10": -0.11, "CCSD(T) on a cluster": -0.14, "HSE06-D3(BJ)": -0.17, "rev-vdW-DF2": -0.11, "RPBE": 0.12, "ωB97M-V": -0.14}, {"member": "Si₀.₇₅Ge₀.₂₅", "r²SCAN+rVV10": -0.11, "CCSD(T) on a cluster": -0.14, "HSE06-D3(BJ)": -0.17, "rev-vdW-DF2": -0.11, "RPBE": 0.11, "ωB97M-V": -0.14}], "agreement": {"margin": 0.03, "all methods but CCSD(T) on a cluster and RPBE": {"on_each_member's_sign": {"agree": 3, "disagree": 0}, "on_each_pair's_order": {"agree": 0, "disagree": 0, "too_close_to_tell": 3}}, "all methods": {"on_each_member's_sign": {"agree": 0, "disagree": 3}, "on_each_pair's_order": {"agree": 0, "disagree": 0, "too_close_to_tell": 3}}, "HSE06-D3(BJ) against r²SCAN+rVV10": {"on_each_member's_sign": {"agree": 3, "disagree": 0}, "on_each_pair's_order": {"agree": 0, "disagree": 0, "too_close_to_tell": 3}, "mean_difference": -0.06, "mean_absolute_difference_as_percent_of_the_mean_size": 54.5, "mean_absolute_difference_in_changes_between_members_as_percent_of_their_mean_size": null}, "rev-vdW-DF2 against r²SCAN+rVV10": {"on_each_member's_sign": {"agree": 3, "disagree": 0}, "on_each_pair's_order": {"agree": 0, "disagree": 0, "too_close_to_tell": 3}, "mean_difference": 0.0, "mean_absolute_difference_as_percent_of_the_mean_size": 0.0, "mean_absolute_difference_in_changes_between_members_as_percent_of_their_mean_size": null}, "ωB97M-V against r²SCAN+rVV10": {"on_each_member's_sign": {"agree": 3, "disagree": 0}, "on_each_pair's_order": {"agree": 0, "disagree": 0, "too_close_to_tell": 3}, "mean_difference": -0.03, "mean_absolute_difference_as_percent_of_the_mean_size": 27.3, "mean_absolute_difference_in_changes_between_members_as_percent_of_their_mean_size": null}, "CCSD(T) on a cluster against r²SCAN+rVV10": {"on_each_member's_sign": {"agree": 3, "disagree": 0}, "on_each_pair's_order": {"agree": 0, "disagree": 0, "too_close_to_tell": 3}, "mean_difference": -0.03, "mean_absolute_difference_as_percent_of_the_mean_size": 27.3, "mean_absolute_difference_in_changes_between_members_as_percent_of_their_mean_size": null}, "RPBE against r²SCAN+rVV10": {"on_each_member's_sign": {"agree": 0, "disagree": 3}, "on_each_pair's_order": {"agree": 0, "disagree": 0, "too_close_to_tell": 3}, "mean_difference": 0.227, "mean_absolute_difference_as_percent_of_the_mean_size": 206.1, "mean_absolute_difference_in_changes_between_members_as_percent_of_their_mean_size": null}}}, {"quantity": "the reaction energy, in eV", "methods_and_checks": ["Plane-wave PAW DFT on slabs in the DFT code, with no zero-point terms. A learned potential proposed the structures, r²SCAN+rVV10 converged them, and any other method is a single point on those. This sort of step hasn't been checked against measurements. Where 17 of our saddles' energies from the gas were set against experiments, mostly for small molecules on silicon and metals, r²SCAN+rVV10 was off by 0.38 eV on average (70% of their mean size), and too low in 16. On the same structures the error was 0.30 eV (55%) in rev-vdW-DF2, 0.28 eV (51%) in RPBE. RPBE has no dispersion term, so can put a state that dispersion binds, as it does a large adsorbed molecule, far too high. The methods' agreement is therefore also counted without it. A value “on a cluster” is a hybrid's on the slab, corrected to the named method on a cluster that is cut from it, and so isn't independent of that hybrid's."], "members": [{"member": "Si", "r²SCAN+rVV10": 0.25, "CCSD(T) on a cluster": 0.24, "HSE06-D3(BJ)": 0.28, "rev-vdW-DF2": 0.24, "RPBE": 0.03, "ωB97M-V": 0.24}, {"member": "Si₀.₅Ge₀.₅", "r²SCAN+rVV10": 0.25, "CCSD(T) on a cluster": 0.24, "HSE06-D3(BJ)": 0.27, "rev-vdW-DF2": 0.24, "RPBE": 0.03, "ωB97M-V": 0.23}, {"member": "Si₀.₇₅Ge₀.₂₅", "r²SCAN+rVV10": 0.25, "CCSD(T) on a cluster": 0.24, "HSE06-D3(BJ)": 0.27, "rev-vdW-DF2": 0.24, "RPBE": 0.03, "ωB97M-V": 0.24}], "agreement": {"margin": 0.03, "all methods but CCSD(T) on a cluster and RPBE": {"on_each_member's_sign": {"agree": 3, "disagree": 0}, "on_each_pair's_order": {"agree": 0, "disagree": 0, "too_close_to_tell": 3}}, "all methods": {"on_each_member's_sign": {"agree": 0, "disagree": 0, "too_close_to_tell": 3}, "on_each_pair's_order": {"agree": 0, "disagree": 0, "too_close_to_tell": 3}}, "HSE06-D3(BJ) against r²SCAN+rVV10": {"on_each_member's_sign": {"agree": 3, "disagree": 0}, "on_each_pair's_order": {"agree": 0, "disagree": 0, "too_close_to_tell": 3}, "mean_difference": 0.0233, "mean_absolute_difference_as_percent_of_the_mean_size": 9.3, "mean_absolute_difference_in_changes_between_members_as_percent_of_their_mean_size": null}, "rev-vdW-DF2 against r²SCAN+rVV10": {"on_each_member's_sign": {"agree": 3, "disagree": 0}, "on_each_pair's_order": {"agree": 0, "disagree": 0, "too_close_to_tell": 3}, "mean_difference": -0.01, "mean_absolute_difference_as_percent_of_the_mean_size": 4.0, "mean_absolute_difference_in_changes_between_members_as_percent_of_their_mean_size": null}, "ωB97M-V against r²SCAN+rVV10": {"on_each_member's_sign": {"agree": 3, "disagree": 0}, "on_each_pair's_order": {"agree": 0, "disagree": 0, "too_close_to_tell": 3}, "mean_difference": -0.0133, "mean_absolute_difference_as_percent_of_the_mean_size": 5.3, "mean_absolute_difference_in_changes_between_members_as_percent_of_their_mean_size": null}, "CCSD(T) on a cluster against r²SCAN+rVV10": {"on_each_member's_sign": {"agree": 3, "disagree": 0}, "on_each_pair's_order": {"agree": 0, "disagree": 0, "too_close_to_tell": 3}, "mean_difference": -0.01, "mean_absolute_difference_as_percent_of_the_mean_size": 4.0, "mean_absolute_difference_in_changes_between_members_as_percent_of_their_mean_size": null}, "RPBE against r²SCAN+rVV10": {"on_each_member's_sign": {"agree": 0, "disagree": 0, "too_close_to_tell": 3}, "on_each_pair's_order": {"agree": 0, "disagree": 0, "too_close_to_tell": 3}, "mean_difference": -0.22, "mean_absolute_difference_as_percent_of_the_mean_size": 88.0, "mean_absolute_difference_in_changes_between_members_as_percent_of_their_mean_size": null}}}]}